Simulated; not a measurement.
{"formula": "Ba2BiInSe5", "space_group": "Cmc2_1", "property": "relaxed structure and ground state", "method": {"name": "MS2", "program": "VASP 6.6.1", "in_general": "The crystal is relaxed with density functional theory in VASP, a plane-wave PAW code, using MS2, a meta-GGA functional, with spin. DFT starts from a learned potential's guess (PET-MAD or PET-OMat) where that lies near the starting structure, and from the starting structure too where the guess goes far. A few collinear magnetic orders are tried wherever a moment survives, and the relaxation keeps the starting symmetry unless such an order lowers it. All this is at 0 K, for perfectly ordered crystals, without zero-point energy, spin–orbit coupling, a Hubbard U or long-range dispersion forces. VASP gives the energies, forces and stresses, and our own optimiser moves the atoms and the cell, with the stress corrected for the finite cutoff. In our tests, runs on one structure settled in states up to 0.17 eV per atom apart, and volumes were up to 8% too small.", "caveats": ["Spin–orbit coupling, which is left out, may narrow or close this gap. In our tests on 266 insulators with bismuth, pooled over methods from PBE and r²SCAN to hybrids and G₀W₀, it took 0.45 eV off the gap in the median, and up to 1.7."]}, "structure": {"cell": {"a": 4.33, "b": 19.214, "c": 13.246}, "sites": [["Ba", "4a", 0, 0.1135, 0], ["Ba", "4a", 0, 0.1281, 0.3742], ["Bi", "4a", 0, 0.2166, 0.6634], ["In", "4a", 0, 0.4397, 0.2417], ["Se", "4a", 0, 0.0462, 0.6303], ["Se", "4a", 0, 0.2841, 0.0186], ["Se", "4a", 0, 0.3122, 0.3196], ["Se", "4a", 0, 0.3577, 0.6849], ["Se", "4a", 0, 0.4971, 0.9112]], "relaxed_in": "MS2", "starting_structure": "a measured one from the Crystallography Open Database", "before_relaxation": {"space_group": "Cmc2_1", "cell": {"a": 4.328, "b": 19.117, "c": 13.181}, "sites": [["Ba", "4a", 0, 0.1128, 0], ["Ba", "4a", 0, 0.1284, 0.3758], ["Bi", "4a", 0, 0.218, 0.6638], ["In", "4a", 0, 0.4408, 0.2426], ["Se", "4a", 0, 0.0444, 0.6325], ["Se", "4a", 0, 0.2837, 0.0185], ["Se", "4a", 0, 0.3123, 0.321], ["Se", "4a", 0, 0.3587, 0.6855], ["Se", "4a", 0, 0.4965, 0.9127]]}}, "values": {"volume_Å3_per_atom": 30.61, "density_g_per_cm3": 5.99, "formation_energy_eV_per_atom": -1.312, "band_gap_eV": 1.34, "least_direct_gap_eV": 1.62, "magnetic_order": "none"}, "measured": ["Measured at an unlisted temperature: a = 4.328 Å, b = 19.117 Å and c = 13.181 Å (Lin et al., Journal of Materials Chemistry, 2012; COD 7215114). The relaxed volume is 1.1% larger. In the measured cell, the relaxed fractional coordinates put every atom within 0.04 Å of its measured place."], "notes_on_the_results": {"notes": ["Relaxed Ba₂BiInSe₅: space group Cmc2_1, 18 atoms in the primitive cell, 30.61 Å³ per atom, 5.99 g/cm³", "Neighbours: Ba1 and Ba2 have 8 Se at 3.27 to 3.74 Å. Bi has 6 Se at 2.73 to 3.30 Å [BiSe₆ octahedron, uneven bonds, angles 85 to 97°]. In has 4 Se (1 at 2.55, 2 at 2.63 and 1 at 2.66 Å) [InSe₄ tetrahedron, angles 96 to 116°]. Se1 has 2 In at 2.63 Å (111° apart), 1 Bi at 3.30 Å and 2 Ba at 3.52 and 3.74 Å. Se2 has 2 Bi at 2.89 Å (97° apart) and 3 Ba (1 at 3.29 and 2 at 3.34 Å). Se3 has 1 In at 2.66 Å, 2 Bi at 3.04 Å and 3 Ba (2 at 3.53 and 1 at 3.61 Å). Se4 has 1 Bi at 2.73 Å and 4 Ba at 3.32 Å. Se5 has 1 In at 2.55 Å and 4 Ba (2 at 3.27 and 2 at 3.33 Å). The shortest Bi–In distance is 3.84 Å.", "Formation energy: −1.312 eV per atom, from bcc Ba (space group Im-3m), rhombohedral Bi (space group R-3m), tetragonal In (space group I4/mmm) and trigonal Se (space group P3_121).", "Magnetism: no moments survive from a start with parallel spins.", "Band gap (MS2): 1.34 eV, indirect, from a point near k = (0.26, 1, 0) to Γ. The least direct gap is 1.62 eV, at Γ. Spin–orbit coupling, which is left out, may narrow or close this gap. In our tests on 266 insulators with bismuth, pooled over methods from PBE and r²SCAN to hybrids and G₀W₀, it took 0.45 eV off the gap in the median, and up to 1.7. Here k is in the reciprocal axes of the conventional cell."]}, "run_times": {"this_calculation": ["VASP, MS2 single point (18 atoms, 10 k-points, spin-polarised, light settings): 7.2 min on 4 vCPUs (AMD EPYC).", "VASP, MS2 single point (18 atoms, 40 k-points): 6.9 min on 16 vCPUs (AMD EPYC).", "The learned potential PET-OMat, finite-difference Hessian to precondition DFT's relaxation (18 atoms): 11 s on 4 vCPUs (AMD EPYC).", "VASP, MS2 relaxation (18 atoms, 10 k-points, 4 steps): 7.5 min on 16 vCPUs (AMD EPYC).", "VASP, MS2 single point with band energies (18 atoms, 20 k-points, bands at 64 k-points): 18 min on 16 vCPUs (AMD EPYC).", "Together these used 9.2 vCPU-hours."]}}